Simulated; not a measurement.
{"material": "amorphous Ga₅₀Ta₅₀ oxide", "family": "optical oxide films and glasses", "design": {"base": "Ta", "second": "Ga", "second_percent": 50, "third": null, "third_percent": 0, "fourth": null, "fourth_percent": 0}, "nominal_atomic_percent": {"Ga": 16.67, "O": 66.67, "Ta": 16.67}, "method": "The learned potential PET-MAD-S 1.6 cooled 6 melts of about 102 atoms (starting temperature 3800 to 4500 K) at 84 to 98 K/ps, with its pressure corrected to DFT's, to 45% of their starting temperature, and then to 300 K in a few ps. r²SCAN+rVV10 then relaxed each glass's atoms and volume at 0 K. Springs kept the hot anions from pairing. So fast a quench leaves more disorder than a real glass has, and the composition may really crystallise or unmix. VASP then calculated the cells in r²SCAN+rVV10 at one k-point, without spin. A cell counts as relaxed if no force is over 0.15 eV/Å. A learned potential proposes how the ions follow a strain or a field, and directions in which it slides are pinned. That can leave one cell's modulus a fifth too high. The moduli are Voigt's averages, an upper bound. Neighbours are counted within 1.32 times the cation's usual distance to its three nearest anions, and their means are over the cations. The mean bond length averages each kind of bond's median. The formation energy is from the elements' crystals and molecules, whose runs had their own cutoff and k-meshes, with no correction. The electrons' responses are plain r²SCAN's. The spectrum is of independent electrons on a finer mesh, with the empty bands raised by HSE06's shift. Tauc's line is fitted where α is 30,000 to 200,000 per cm, and no gap is given where it ends well below the cells' lowest transitions. The index is at 633 nm, from ε∞ in a finite field, with that spectrum's dispersion.", "check_against_measurements": {"summary": "Against measurements on dense films and bulk glasses of oxides and oxynitrides, this method's mean error, and its root-mean-square error in a change, were: density 1% low and 5% (45 cases); Young's modulus 18% low and 21% (29 cases); index 1% high and 3% (34 cases); dielectric constant κ 3% low and 37% (76 cases); Tauc gap 13% low and 23% (31 cases, and 1 with no value). Over amorphous materials of all sorts, they were 1% high and 2% for 50 bond lengths, and 1% high and 13% for 53 coordination numbers. No formation energy or thermal conductivity was compared.", "properties": {"density": {"bar": "met", "least_change_taken_as_resolved": "12%"}, "Young's modulus": {"bar": "missed, with an error in a change of 21% (23% among films), against a bar of 11% and 64% for predicting no change", "least_change_taken_as_resolved": "26%"}, "refractive index": {"bar": "missed, with an error in a change of 4.1% among films, against a bar of 3.5% and 19% for predicting no change", "least_change_taken_as_resolved": "7%"}, "dielectric constant κ": {"bar": "missed, with an error in a change of 37% (45% among films), against a bar of 15% and 90% for predicting no change", "least_change_taken_as_resolved": "57%"}, "Tauc gap": {"bar": "missed, with an error in a change of 23%, against a bar of 9% and 39% for predicting no change", "least_change_taken_as_resolved": "26%"}, "mean bond length": {"bar": "missed, with an error in a change of 2.7% among films, against a bar of 2% and 22% for predicting no change", "least_change_taken_as_resolved": "4%"}, "mean coordination number": {"bar": "missed, with an error in a change of 13% (15% among films), against a bar of 10% and 69% for predicting no change", "least_change_taken_as_resolved": "17%"}}}, "density_g_per_cm3": {"mean": 6.558, "standard_error": 0.057, "cells": 6}, "youngs_modulus_gpa": {"mean": 93.495, "standard_error": 2.874, "cells": 6}, "refractive_index": {"mean": 1.974, "standard_error": 0.008, "cells": 4}, "static_dielectric_constant": {"mean": 13.668, "standard_error": 0.566, "cells": 4}, "tauc_gap_ev": {"mean": 4.827, "standard_error": 0.083, "cells": 4}, "mean_coordination": {"mean": 5.059, "standard_error": 0.023, "cells": 6}, "mean_bond_length_angstrom": {"mean": 1.929, "standard_error": 0.003, "cells": 6}, "formation_energy_ev_per_atom": {"mean": -2.582, "standard_error": 0.004, "cells": 6}, "reuss_lower_bound_on_youngs_modulus_gpa": 85.214, "neighbours": {"Ga": {"O": {"number": 4.471, "median_distance_angstrom": 1.884}}, "O": {"Ga": {"number": 1.118, "median_distance_angstrom": 1.884}, "Ta": {"number": 1.412, "median_distance_angstrom": 1.964}}, "Ta": {"O": {"number": 5.647, "median_distance_angstrom": 1.964}}}, "spectrum": {"note": "Near and below the gap it includes the defect states that so fast a quench leaves.", "photon_energy_ev": [3.8, 4.3, 4.8, 5.3, 5.8, 6.3, 6.8, 7.3, 7.8], "epsilon_2": [0.0, 0.0, 0.029, 0.368, 1.387, 3.149, 4.153, 4.577, 4.447]}, "notes_on_the_results": {"remarks": ["HSE06's highest filled and lowest empty levels at Γ, which may be a defect's, lie 4.54, 4.70, 4.67, 4.82 eV apart in the cells. It puts the six levels on each side of the gap 1.12 eV further apart, on average, than r²SCAN does.", "Tauc's line is fitted to the cells' mean r²SCAN spectrum of independent electrons, raised by that much, where α is 30,000 to 200,000 cm⁻¹. α first reaches 10,000 cm⁻¹ at 5.05 eV and 100,000 cm⁻¹ at 5.60 eV.", "The cells' own indices are 1.964, 1.991, 1.958, 1.980, and those cells' mean density is 6.520 g/cm³."]}, "run_times": ["melt and quench on the learned potential PET-MAD-S 1.6 (with VASP's single points, to correct its pressure), 6 runs (102 atoms): 1,919 to 5,560 s each on 16 vCPUs (AMD EPYC, Intel Xeon).", "r²SCAN+rVV10 relaxation in VASP, 6 runs (102 atoms): 874 to 6,448 s each on 16 vCPUs (AMD EPYC).", "r²SCAN response to a field in VASP, 4 runs (102 atoms): 1,883 to 3,281 s each on 16 vCPUs (AMD EPYC, Intel Xeon).", "r²SCAN+rVV10 force constants in VASP, 4 runs (102 atoms): 1,304 to 1,575 s each on 16 vCPUs (AMD EPYC).", "r²SCAN+rVV10 elastic constants in VASP, 6 runs (102 atoms): 1,629 to 7,271 s each on 16 vCPUs (AMD EPYC, Intel Xeon).", "HSE06 levels in VASP, 4 runs (102 atoms): 290 to 592 s each on 16 vCPUs (AMD EPYC, Intel Xeon).", "r²SCAN optical spectrum in VASP, 4 runs (102 atoms): 1,300 to 3,139 s each on 16 vCPUs (AMD EPYC)."]}